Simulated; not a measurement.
{"property": "how strain changes a hop's barrier", "host": "SiGe ordered as zinc blende", "formula": "SiGe", "defect": "an interstitial N", "symbol": "N_i", "method": "Plane-wave PAW DFT, in a supercell of 256 sites with one k-point away from Γ, Gaussian smearing of 0.01 eV and no symmetry, at 0 K and without vibrations, dispersion or spin–orbit coupling. The starts are the lowest form and the highest saddle of the lowest path for long-range travel that a search with elastic bands had found in r²SCAN, without strain and with an older build. r²SCAN relaxed the atoms to 0.005 eV/Å without strain, and to 0.01 at each strain of the series. The saddle, to twice those forces, came from a minimum-mode search that tested its curvature and order once but not its ends, and was mostly followed by relaxations across that mode and our own Newton steps along it. HSE06 and PBEsol each moved the atoms again, without strain. Each method has its own lattice and elastic constants, and its cutoff's middle is 570 eV in r²SCAN, 510 eV in HSE06 and 510 eV in PBEsol. Each relaxed cell was searched for lower electronic states. A strained one starts from the unstrained structure and magnetic order, so another form may come lower under strain. Dipoles come from the stress less the perfect supercell's, averaged over the defect's own symmetry. Charged formation energies have Kumagai and Oba's correction, with r²SCAN's static permittivity and its slope in the strain. Their dipoles take the band edge's own slope, in place of the program's estimated offset. A barrier is a plain difference of energies.", "known_error": "This kind missed its check against measurements. The main methods missed five measured migration volumes, all small, by 93% of their mean size on average. Only one was in a host with a gap, germanium, where r²SCAN has the right sign but over twice the size. No saddle's anisotropy was checked. A migration volume can depend on the supercell's size, mostly in oxides and Ge. In r²SCAN a larger supercell changed 13 of 77 migration volumes by over 10% and 0.5 Å³, with a median of 19% among those. Ten of them were among the 32 in oxides, and two among the five in Ge.", "definitions": "Strain and stress are positive in tension. The conventional cell's a lies along x and its b in the plane of x and y, and tensors are listed as xx, yy, zz, yz, xz and xy. The elastic dipole is minus the formation energy's slope in the strain, with the atoms' chemical potentials fixed. The relaxation volume is that energy's slope in the pressure, where 1 Å³ is 6.24 meV/GPa. It's the crystal's change of volume at a fixed number of sites. An atom's listed neighbours are only its nearest, and may leave out bonds that are over about a tenth longer. A charged defect's values depend on where its electrons go, and have the Fermi level tied to the valence band's top unless they name the conduction band. Where a strain splits either edge, dipoles and slopes take its mean. The barrier is the saddle's energy over the lowest form's, which needn't lie beside it, and leaves out the defect's formation. The migration dipole is the saddle's less the mean over the lowest form's orientations, and a positive migration volume means that pressure raises the barrier. Under biaxial strain the crystal is a film on the named plane with a free face, and under uniaxial stress a bar along the named direction with free sides, both by linear elasticity. Slopes are for the printed orientation under each equivalent plane or direction. The series takes at each sign the one that lowers the energy most, as if the defect could turn, and does so for the form and the saddle separately, so it gives the easiest copy of this hop, which needn't be enough for long-range travel. The barrier's slopes hold only while a strain splits the lowest form's orientations by less than kT.", "notes": ["This charge needn't be the stable one at a given Fermi level.", "The series changes the barrier by more than the margin at which the search met another form. No such rival was strained, so at the larger strains this needn't be the barrier to travel."], "host_crystal": {"space_group": "F-43m", "a_b_c_Å": {"r²SCAN": [5.547, 5.547, 5.547], "HSE06": [5.551, 5.551, 5.551], "PBEsol": [5.54, 5.54, 5.54]}, "volume_per_atom_Å3": {"r²SCAN": 21.33, "HSE06": 21.38, "PBEsol": 21.25}, "bulk_modulus_GPa": {"r²SCAN": 84, "HSE06": 85, "PBEsol": 81}, "elastic_constants_in_r²SCAN_GPa": {"C11": 149, "C12": 52, "C44": 77}, "band_gap_eV": {"r²SCAN": 0.77, "HSE06": 1.1, "PBEsol": 0.46}, "gap_under_pressure_meV_per_GPa": {"r²SCAN": -17.6, "HSE06": -17.4, "PBEsol": -19.4}}, "lowest_form": {"charge": -1, "net_spin_μB": 0, "structure_in_r²SCAN": {"point_group_within_0.04_Å": "m", "in_words": "One N lies between the sites, with 2 Si at 1.70 to 1.79 Å and 1 Ge at 1.90 Å. One Ge has 1 N at 1.90 Å and 3 Si at 2.33 to 2.36 Å, and lies 0.72 Å from a site of Ge, which in the perfect crystal has 4 neighbours at a mean 2.40 Å. The host's other largest moves are Si by 0.39 Å.", "nearest_atoms_Å": ["Ge 0.90 -0.21 -0.21", "N -0.90 0.21 0.21", "Si -1.35 1.38 1.38", "Si -1.14 -1.04 -1.04", "Si 1.89 1.54 -1.38", "Si 1.89 -1.38 1.54"]}, "Bader_charges_and_volumes_in_r²SCAN": "N -2.12 e and 16.9 Å³; Ge -0.08 e and 21.4 Å³; the perfect host's Ge -0.35 e and 23.4 Å³; the perfect host's Si +0.35 e and 19.2 Å³", "elastic_dipole_eV": {"r²SCAN": [8.6, 1.3, 1.3, -0.8, -1.8, -1.8], "HSE06": [8.5, 1.2, 1.2, -0.9, -1.8, -1.8], "PBEsol": [7.8, 0.6, 0.6, -1.1, -0.9, -0.9]}, "relaxation_volume_Å3": {"r²SCAN": 7.1, "HSE06": 6.9, "PBEsol": 5.9}, "relaxation_volume_with_the_Fermi_level_at_the_conduction_band_Å3": {"r²SCAN": 9.9, "HSE06": 9.7, "PBEsol": 9.0}}, "saddle": {"charge": -1, "net_spin_μB": 0, "structure_in_r²SCAN": {"point_group_within_0.04_Å": "mm2", "in_words": "One N lies between the sites, with 1 Si at 1.70 Å and 2 Ge at 1.90 Å. One Si has 1 N at 1.70 Å and 2 Ge at 2.31 Å, and lies 0.65 Å from a site of Si, which in the perfect crystal has 4 neighbours at a mean 2.40 Å. The host's other largest moves are Ge by 0.34 Å, Ge by 0.34 Å, Si by 0.31 Å and Si by 0.31 Å.", "nearest_atoms_Å": ["Si -0.85 0.00 0.00", "N 0.85 0.00 0.00", "Ge 1.48 1.26 1.26", "Ge 1.48 -1.26 -1.26", "Ge -1.80 1.49 -1.49", "Ge -1.80 -1.49 1.49", "Si -0.19 -2.56 -2.56", "Si -0.19 2.56 2.56"]}, "Bader_charges_and_volumes_in_r²SCAN": "N -1.91 e and 16.5 Å³; Si +0.96 e and 17.1 Å³", "elastic_dipole_eV": {"r²SCAN": [15.6, -2.9, -2.9, -7.1, 0.0, 0.0], "HSE06": [15.2, -3.0, -3.0, -7.3, 0.0, 0.0], "PBEsol": [13.9, -3.1, -3.1, -6.7, 0.0, 0.0]}, "relaxation_volume_Å3": {"r²SCAN": 6.2, "HSE06": 5.8, "PBEsol": 5.1}, "relaxation_volume_with_the_Fermi_level_at_the_conduction_band_Å3": {"r²SCAN": 9.0, "HSE06": 8.6, "PBEsol": 8.2}}, "hop": {"largest_moves_between_its_ends": "Si by (0.0, 0.9, 0.9) Å", "barrier_eV": {"r²SCAN": 1.19, "HSE06": 1.19, "PBEsol": 1.01}, "migration_dipole_eV": {"r²SCAN": [11.9, -6.6, -6.6, -7.1, 0.0, 0.0], "HSE06": [11.6, -6.7, -6.7, -7.3, 0.0, 0.0], "PBEsol": [10.9, -6.1, -6.1, -6.7, 0.0, 0.0]}, "migration_volume_Å3": {"r²SCAN": -0.9, "HSE06": -1.1, "PBEsol": -0.8}, "slopes_of_the_barrier": {"meV_per_%_of_biaxial_strain": {"(0 0 1), (0 1 0)": {"r²SCAN": -99, "HSE06": -96, "PBEsol": -95}, "(1 0 0)": {"r²SCAN": 216, "HSE06": 215, "PBEsol": 205}}, "meV_per_%_of_strain_under_uniaxial_stress": {"[1 1 0], [1 -1 0], [1 0 -1], [1 0 1]": {"r²SCAN": -48, "HSE06": -46, "PBEsol": -45}, "[0 1 1]": {"r²SCAN": 178, "HSE06": 180, "PBEsol": 168}, "[0 1 -1]": {"r²SCAN": 31, "HSE06": 27, "PBEsol": 28}}}, "classical_rates_with_an_assumed_prefactor_of_1e13_per_s": {"at_400_°C": {"log10_of_hops_per_s": {"r²SCAN": 4.1, "HSE06": 4.1, "PBEsol": 5.5}, "factor_at_1_GPa_of_pressure": {"r²SCAN": 1.1, "HSE06": 1.1, "PBEsol": 1.1}, "range_of_the_methods_in_decades": 1.4}, "at_1000_°C": {"log10_of_hops_per_s": {"r²SCAN": 8.3, "HSE06": 8.3, "PBEsol": 9.0}, "factor_at_1_GPa_of_pressure": {"r²SCAN": 1.1, "HSE06": 1.1, "PBEsol": 1.0}, "range_of_the_methods_in_decades": 0.7}}}, "agreement_of_the_methods": "Each of the defect's volumes and slopes has 3 methods. Of the 10 that aren't close to zero, they agree on every sign, and their range is a median 9% of the largest size.", "series_in_r²SCAN": {"hydrostatic_pressure": {"volume_change_%": [-1.5, 0.0, 1.5], "pressure_GPa": [1.31, 0.0, -1.22], "lowest_form": {"mean_distance_from_N_to_its_2_nearest_Si_Å": [1.744, 1.747, 1.751]}, "saddle": {"mean_distance_from_N_to_its_1_nearest_Si_Å": [1.697, 1.7, 1.702]}, "barrier_eV": [1.188, 1.195, 1.202]}, "biaxial_strain_on_(0 0 1)_unless_another_is_named": {"strain_%": [-2.0, -1.0, 0.0, 1.0, 2.0], "stress_GPa": [-3.53, -1.7, 0.0, 1.59, 3.06], "volume_change_per_unit_strain": 1.3, "lowest_form": {"plane": ["(1 0 0)", "(1 0 0)", null, "(0 0 1)", "(0 0 1)"], "mean_distance_from_N_to_its_2_nearest_Si_Å": [1.727, 1.74, 1.747, 1.749, 1.75]}, "saddle": {"plane": ["(1 0 0)", "(1 0 0)", null, "(0 0 1)", "(0 0 1)"], "mean_distance_from_N_to_its_1_nearest_Si_Å": [1.695, 1.697, 1.7, 1.701, 1.702]}, "barrier_eV": [0.979, 1.063, 1.195, 1.132, 1.061]}, "uniaxial_stress_along_[1 1 0]_unless_another_is_named": {"strain_%": [-1.0, 0.0, 1.0], "stress_GPa": [-1.63, 0.0, 1.55], "volume_change_per_unit_strain": 0.63, "lowest_form": {"direction": ["[0 1 1]", null, "[1 -1 0]"], "mean_distance_from_N_to_its_2_nearest_Si_Å": [1.74, 1.747, 1.75]}, "saddle": {"direction": ["[0 1 1]", null, "[1 1 0]"], "mean_distance_from_N_to_its_1_nearest_Si_Å": [1.698, 1.7, 1.7]}, "barrier_eV": [1.068, 1.195, 1.179]}}, "run_times": ["r²SCAN relaxation and search for lower states of the perfect supercell, in the DFT code (256 atoms): 176 s on 32 vCPUs (AMD EPYC).", "r²SCAN relaxation and search for lower states, in the DFT code (257 atoms): 229 s on 32 vCPUs (AMD EPYC).", "r²SCAN relaxations and searches for lower states under strain of the perfect supercell, in the DFT code, 6 runs (256 atoms): 311 to 686 s each on 32 vCPUs (AMD EPYC).", "r²SCAN relaxations and searches for lower states under strain, in the DFT code (257 atoms): 1,785 s on 32 vCPUs (AMD EPYC).", "r²SCAN saddle search and search for lower states, in the DFT code (257 atoms): 1,426 s on 32 vCPUs (AMD EPYC).", "r²SCAN saddle searches and searches for lower states under strain, in the DFT code (257 atoms): 3,074 s on 32 vCPUs (AMD EPYC).", "HSE06 relaxation and search for lower states of the perfect supercell, in the DFT code (256 atoms): 78 s on one H200.", "HSE06 relaxation and search for lower states, in the DFT code (257 atoms): 93 s on one H100.", "HSE06 saddle search and search for lower states, in the DFT code (257 atoms): 114 s on one H200.", "PBEsol relaxation and search for lower states of the perfect supercell, in the DFT code (256 atoms): 104 s on 32 vCPUs (AMD EPYC).", "PBEsol relaxation and search for lower states, in the DFT code (257 atoms): 147 s on 32 vCPUs (AMD EPYC).", "PBEsol saddle search and search for lower states, in the DFT code (257 atoms): 189 s on 32 vCPUs (AMD EPYC)."]}